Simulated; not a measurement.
{"formula": "Ba4S3", "space_group": "R-3m", "property": "magnetic ground state among collinear orders", "method": {"name": "r²SCAN+rVV10", "program": "dft", "known_error": "On metals with no moment on V to Ni or in an f shell in our tests, it told rightly whether a magnet has a net moment or is an antiferromagnet in 4 of 7, gave moments to 7 of 18 that have no magnetic order, and made weak magnets' moments several times too large. Its competing phases and elements may have used one too. Put on one zero, their energies agreed within 0.13 meV per atom in nine of ten, but about one magnetic run in fifty ended in another state."}, "notes": ["r²SCAN+rVV10 can give a metal moments that are too large, or that the real one lacks, and can choose the wrong order."], "caution": "Some of these results are doubtful; see the notes after them.", "structure": {"cell": {"a": 4.51, "c": 45.021}, "sites": [["Ba", "6c", 0, 0, 0.1214], ["Ba", "6c", 0, 0, 0.3736], ["S", "3a", 0, 0, 0], ["S", "6c", 0, 0, 0.2506]], "relaxed_in": "r²SCAN+rVV10", "starting_structure": "a calculated one from the Alexandria database"}, "values": {"magnetic_order": "ferromagnetic", "kind_of_order_is_decided_in_this_method": false, "net_moment_μB_per_formula_unit": 0.36, "magnetisation_T": 0.016, "spin_polarisation_at_fermi_level_percent": -23, "list_of_orders": [{"order": "parallel spins", "energy_meV_per_magnetic_atom": 0}, {"order": "no moments", "energy_meV_per_magnetic_atom": 25}]}, "ground_state": {"method": "r²SCAN+rVV10", "program": "dft", "energy_above_hull_meV_per_atom": 34}, "notes_on_the_results": {"notes": ["By their coarse meshes of k-points, the list's energies can be several meV off.", "The polarisation is averaged over about 0.1 eV, and is negative since it favours the minority spin.", "The magnetic order is undecided, since no order with opposed spins was tried. The values are for parallel spins. The moment lies between the atoms.", "This is the lowest state found from two collinear starts. The list's distances and energies, per magnetic atom, are from rougher runs with fewer k-points, on the structure relaxed from parallel spins. With the two compared states relaxed and with the full k-points, the best other state lies 21 meV per magnetic atom higher. Most of the moment lies outside the spheres of the atoms that count as magnetic, so these energies aren't couplings between those atoms' spins. The atoms that count as magnetic here are half of the Ba."]}}